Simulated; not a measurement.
{"formula": "C16H12BrNO3", "space_group": "P-1", "property": "orbital make-up of the electronic states", "method": {"name": "r²SCAN+rVV10, with Löwdin's projections of the states", "program": "our DFT code", "known_error": "In our tests on 61 crystals, our DFT code and VASP agreed within 0.05 eV on a centre and 1 point on a share nine times in ten, but another choice of orbitals often changes a share by 10 to 60% of itself, and typically moves a centre by 0.1 eV, or by 0.3 for an early metal's d and 0.7 for a metal's p."}, "notes": ["Our DFT code projects the states on free atoms' orbitals, made orthogonal by Löwdin's method, and our own script averages over energy, so counts and shares are approximate.", "A shell's centre is the mean energy of the middle 80% of its filled states, over all its element's atoms, and its marks are the means around their 10% and 90% points. Its count includes its share of the bonds, so a formally empty shell has one too.", "Energies are from the valence-band top, and states are counted down to −12 eV. A shell may have gaps between its marks, so its centre is a mean and needn't be a level. Weight in a distant band can pull a mark far out, and the centre too.", "The shares of the highest filled and the lowest empty state are means over any states that are degenerate with them. Those within 0.3 eV can differ, since a flatter band nearby can outweigh that state.", "The rest of the states lies in shells that aren't named, such as most elements' outer s, or in no orbital, as between the atoms.", "These states are calculated without spin–orbit coupling, which would split Br 4p.", "The remaining notes are on the crystal's structure and ground state.", "In a crystal of molecules, the gap in r²SCAN+rVV10 was typically 35 to 45% narrower than by G₀W₀ in our tests."], "caution": "Some of these results are doubtful; see the notes after them.", "values": {"filled_shells": {"C 2p": {"electrons_per_atom": 2.7, "centre_eV": -5.04, "lower_mark_eV": -9.5, "upper_mark_eV": -1.1}, "H 1s": {"electrons_per_atom": 0.6, "centre_eV": -6.03, "lower_mark_eV": -9.9, "upper_mark_eV": -3.3}, "O 2p": {"electrons_per_atom": 4.6, "centre_eV": -3.93, "lower_mark_eV": -7.9, "upper_mark_eV": -0.9}, "N 2p": {"electrons_per_atom": 3.6, "centre_eV": -6.13, "lower_mark_eV": -10.5, "upper_mark_eV": -1.1}, "Br 4p": {"electrons_per_atom": 5.0, "centre_eV": -2.56, "lower_mark_eV": -5.8, "upper_mark_eV": -0.9}}, "shares_within_0.3_eV_of_the_valence_band_top_percent": {"C 2p": 73, "N 2p": 18, "O 2p": 8, "the rest": 1}, "shares_within_0.3_eV_of_the_conduction_band_bottom_percent": {"C 2p": 73, "O 2p": 19, "H 1s": 3, "Br 4p": 2, "the rest": 4}, "shares_of_the_highest_filled_state_percent": {"C 2p": 72, "N 2p": 18, "O 2p": 9, "the rest": 1}, "shares_of_the_lowest_empty_state_percent": {"C 2p": 73, "O 2p": 19, "H 1s": 3, "Br 4p": 1, "the rest": 4}}, "structure": {"cell": {"a": 6.955, "b": 7.633, "c": 13.038, "alpha": 99.51, "beta": 101.24, "gamma": 96.59}, "sites": [["C", "2i", 0.0172, 0.1052, 0.3265], ["C", "2i", 0.0412, 0.77, 0.0203], ["C", "2i", 0.072, 0.9554, 0.3669], ["C", "2i", 0.0702, 0.6819, 0.924], ["C", "2i", 0.078, 0.1649, 0.6171], ["C", "2i", 0.0928, 0.4127, 0.1513], ["C", "2i", 0.1455, 0.2354, 0.9558], ["C", "2i", 0.179, 0.8653, 0.6937], ["C", "2i", 0.2376, 0.4012, 0.5672], ["C", "2i", 0.276, 0.1379, 0.6366], ["C", "2i", 0.2838, 0.4173, 0.1315], ["C", "2i", 0.3075, 0.329, 0.0327], ["C", "2i", 0.3272, 0.9862, 0.673], ["C", "2i", 0.3969, 0.285, 0.602], ["C", "2i", 0.4229, 0.6079, 0.317], ["C", "2i", 0.4602, 0.51, 0.2142], ["H", "2i", 0.069, 0.6376, 0.4578], ["H", "2i", 0.0671, 0.4828, 0.2256], ["H", "2i", 0.1317, 0.2012, 0.3122], ["H", "2i", 0.164, 0.1679, 0.8792], ["H", "2i", 0.2169, 0.6836, 0.9076], ["H", "2i", 0.2265, 0.9396, 0.3891], ["H", "2i", 0.2171, 0.7462, 0.7231], ["H", "2i", 0.3151, 0.6986, 0.3], ["H", "2i", 0.3529, 0.5083, 0.3556], ["H", "2i", 0.4548, 0.3339, 0.0165], ["H", "2i", 0.4785, 0.9584, 0.6824], ["H", "2i", 0.46, 0.6929, 0.5115], ["O", "2i", 0.2676, 0.5372, 0.5292], ["O", "2i", 0.3706, 0.4965, 0.7982], ["O", "2i", 0.4594, 0.2103, 0.5088], ["N", "2i", 0.0607, 0.3228, 0.5764], ["Br", "2i", 0.2689, 0.8975, 0.1211]], "relaxed_in": "r²SCAN+rVV10", "starting_structure": "a measured one from the Crystallography Open Database"}, "ground_state": {"method": "r²SCAN+rVV10", "program": "our DFT code", "energy_above_hull_meV_per_atom": 248, "magnetic_order": "none"}, "notes_on_the_results": {"notes": ["What a shell has below the lowest energy that is counted, as in the 2s bands of N, O and F, is left out, so its count can be short. That limit may run through a band here, so the marks and centres of N 2p may depend on it."]}, "run_times": {"this_property": ["Our DFT code, r²SCAN+rVV10 single point with density of states (66 atoms, 48 k-points, 360-point k-mesh for the density of states): 3.8 min on 16 vCPUs (AMD EPYC)."]}}